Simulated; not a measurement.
{"formula": "Fe3PtN", "space_group": "Pm-3m", "property": "surface energy and work function", "of": {"face": "(1 1 0)", "termination": "half a plane of Fe, with FePtN at 1.36 Å beneath it as cut"}, "method": {"name": "r²SCAN on a slab", "program": "dft", "known_error": "In our r²SCAN tests on four faces of Fe and Ni, work functions were 0.25 to 1.0 eV too low, and Fe's mean surface energy matched measurement; other magnets' are untested."}, "notes": ["The slab was started in the crystal's magnetic order, and no other was tried at the face.", "The surface stress is rough: in our test on one face of a metal, it went from 0.8 to 1.9 N/m with the mesh and the thickness.", "The moments are sizes, for each element's outermost atoms, however deep those lie. Each is within a sphere whose radius is about 0.4 of its atom's shortest bond, so a change in that bond at the face changes the value by that alone.", "The cut leaves half of one plane on each side, and a face that ends in a whole plane can have very different values.", "The cut breaks 38.2 Fe–Fe (2.72 Å), 28.7 Fe–Pt (2.72 Å) and 9.6 Fe–N (1.92 Å) bonds per nm², for the two new faces together.", "The slab is bare and stoichiometric. A learned potential (PET-OMat) chose its cut and starting positions, from which r²SCAN relaxed it. A reconstruction may have been missed, and no other thickness was tried.", "The values leave out spin–orbit coupling.", "The remaining notes are on the crystal's structure and ground state.", "r²SCAN can give a metal moments that are too large, or that the real one lacks, and can choose the wrong order."], "values": {"surface_energy_J_per_m2": 2.01, "work_function_eV": 3.77, "tensile_surface_stress_averaged_over_directions_N_per_m": 0.6, "outer_atoms_move_out_from_slab_middle_A": {"Fe": -0.35}, "moment_within_spheres_of_topmost_atoms_μB": {"Fe": 2.96, "Pt": 0.48}, "their_moment_within_spheres_in_the_crystal_μB": {"Fe": 2.66, "Pt": 0.43}}, "structure": {"cell": {"a": 3.847}, "sites": [["Fe", "3c", 0, 0.5, 0.5], ["Pt", "1a", 0, 0, 0], ["N", "1b", 0.5, 0.5, 0.5]], "relaxed_in": "r²SCAN", "starting_structure": "a calculated one from the Materials Project", "slab": {"atoms": 40, "thickness_A": 10.9, "surface_cell": {"a": 5.44, "b": 7.69, "gamma": 90.0}}}, "ground_state": {"method": "r²SCAN", "program": "dft", "energy_above_hull_meV_per_atom": 0, "magnetic_order": "ferromagnetic"}, "notes_on_the_results": {"notes": ["Another cut of this face gives 2.12 J/m², as the mean of its two sides."]}, "run_times": {"this_property": ["The learned potential PET-OMat, first guess at the structure, which DFT may not use (5 atoms): 7 s on 4 vCPUs (Intel Xeon).", "The learned potential PET-OMat, screening and relaxations of candidate slabs, 3 runs (at most 96 atoms): from 32 s (1 face) to 2.1 min (7 faces) on 16 vCPUs, summing to 3.2 min.", "r²SCAN relaxation in a fixed cell, 5 runs (spin-polarised, cell with vacuum): from 33 s (15 atoms, 100 k-points, 5 steps) to 2.5 min (50 atoms, 28 k-points, 6 steps) on 16 vCPUs (AMD EPYC), summing to 6.4 min.", "r²SCAN single point, 7 runs (spin-polarised): from 23 s (15 atoms, 225 k-points, cell with vacuum) to 2.9 min (50 atoms, 60 k-points, cell with vacuum) on 16 vCPUs (AMD EPYC), summing to 8.8 min.", "r²SCAN single point, 3 runs (5 atoms, spin-polarised): from 24 s (3,825 k-points) to 75 s (3,600 k-points) on 4 vCPUs, summing to 2.2 min.", "Together these used 5.1 vCPU-hours.", "These runs were for 5 cuts of its faces together."]}}